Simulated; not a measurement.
{"formula": "K3Cd4F12", "space_group": "Im-3", "property": "magnetic ground state among collinear orders", "method": {"name": "r²SCAN", "program": "dft", "known_error": "On oxides and halides that come out as metals without a U in our tests, it told rightly whether a magnet has a net moment or is an antiferromagnet in 25 of 44, and gave moments to 32 of 38 that have no magnetic order. Its competing phases and elements may have used any of our builds. Put on one zero, their energies agreed within 0.13 meV per atom in nine of ten, but about one magnetic run in fifty ended in another state."}, "caution": "Some of these results are doubtful; see the notes after them.", "values": {"magnetic_order": "none", "kind_of_order_is_decided_in_this_method": true, "net_moment_μB_per_formula_unit": 0.0}, "structure": {"cell": {"a": 8.621}, "sites": [["K", "6b", 0, 0.5, 0.5], ["Cd", "8c", 0.25, 0.25, 0.25], ["F", "24g", 0, 0.2346, 0.2872]], "relaxed_in": "r²SCAN", "starting_structure": "a calculated one from the Alexandria database"}, "ground_state": {"method": "r²SCAN", "program": "dft", "energy_above_hull_meV_per_atom": 16}, "notes_on_the_results": {"notes": ["No lower state came from starting with parallel spins.", "By the formula's charges, its anions' p bands have holes, which r²SCAN tends to spread too far. A real crystal would probably trap those, on single anions or between two, and so have a gap."]}}